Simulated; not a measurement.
{"formula": "Ca6Mg7", "space_group": "R-3m", "property": "relaxed structure and formation energy", "method": {"name": "r²SCAN", "program": "dft", "known_error": "On alloys and other crystals with few anions or none in our tests, it missed measured formation enthalpies by 0.05 eV per atom and volumes by 1.5% on average. Its competing phases and elements may have used any of our builds. Put on one zero, their energies agreed within 0.13 meV per atom in nine of ten, but about one magnetic run in fifty ended in another state."}, "notes": ["A learned potential took the relaxation's first steps, and DFT finished it. No distortion of lower symmetry was looked for, except any that an order of spins or orbitals brings, so the crystal may be unstable against one.", "The hull is built from a list of measured and predicted phases of these elements, in the same method. Most of those were relaxed by a learned potential and then loosely by DFT, which in a few left the potential's cell as it was.", "The states at the Fermi level are averaged over about 0.1 eV.", "A label such as Ca1 counts that element's sites, in the structure's order.", "The formation energy is relative to fcc Ca and hcp Mg.", "Our list of phases has no other structure of this formula, so none was compared."], "values": {"formation_energy_eV_per_atom": -0.078, "energy_above_hull_meV_per_atom": 28, "cohesive_energy_eV_per_atom": 1.96, "band_gap_eV": 0.0, "states_at_fermi_level_per_eV_per_atom": 0.77, "unenhanced_sommerfeld_coefficient_mJ_per_K2_per_mol_of_atoms": 1.81, "density_g_per_cm3": 1.69, "volume_Å3_per_atom": 31.0, "magnetic_order": "none", "dimensions_of_bonding": 3, "is_polar": false, "nearest_neighbours_Å": {"Mg–Mg": 3.15, "Ca–Mg": 3.49, "Ca–Ca": 3.53}, "neighbours": {"Ca1": "9 Ca (3 at 3.65 and 6 at 4.06 Å) and 6 Mg (3 at 3.71 and 3 at 3.72 Å)", "Ca2": "4 Ca (1 at 3.55 and 3 at 3.79 Å) and 12 Mg (3 at 3.57, 3 at 3.69 and 6 at 3.79 Å)", "Ca3": "6 Mg at 3.49 Å and 8 Ca (1 at 3.53, 1 at 3.55 and 6 at 4.06 Å)", "Mg1": "6 Mg at 3.16 Å and 6 Ca at 3.69 Å [icosahedron]", "Mg2": "5 Mg (2 at 3.15, 1 at 3.16 and 2 at 3.17 Å) and 7 Ca at 3.49 to 3.79 Å [icosahedron]"}, "lowest_mixture_of_other_formulas": [{"formula": "CaMg2", "space_group": "P6_3/mmc", "share_of_atoms": 0.808, "formation_energy_eV_per_atom": -0.131, "structure_is_from": "the Materials Project"}, {"formula": "Ca", "share_of_atoms": 0.192}], "energy_above_that_mixture_meV_per_atom": 28}, "structure": {"cell": {"a": 6.329, "c": 34.854}, "sites": [["Ca", "6c", 0, 0, 0.1668], ["Ca", "6c", 0, 0, 0.3476], ["Ca", "6c", 0, 0, 0.4494], ["Mg", "3a", 0, 0, 0], ["Mg", "18h", 0.1661, 0.8339, 0.7405]], "relaxed_in": "r²SCAN", "before_relaxation": {"source": "a calculated one from the Alexandria database", "space_group": "R-3m", "cell": {"a": 6.339, "c": 34.592}, "sites": [["Ca", "6c", 0, 0, 0.1671], ["Ca", "6c", 0, 0, 0.3472], ["Ca", "6c", 0, 0, 0.4492], ["Mg", "3a", 0, 0, 0], ["Mg", "18h", 0.1659, 0.8341, 0.7406]]}}, "notes_on_the_results": {"notes": ["The relaxed crystal is itself among the listed phases, one from Alexandria.", "No lower state came from starting with parallel or opposed spins."]}, "run_times": {"relaxation_and_ground_state": ["The learned potential PET-MAD, first guess at the structure, which DFT may not use (13 atoms): 15 s on 4 vCPUs (AMD EPYC).", "r²SCAN single point, 9 runs (13 atoms): from 9 s (100 k-points, light settings) to 30 s (100 k-points, spin-polarised, light settings) on 4 vCPUs (AMD EPYC), summing to 3.0 min.", "r²SCAN single point (26 atoms, 49 k-points, spin-polarised, light settings): 13 s on 16 vCPUs (AMD EPYC).", "r²SCAN relaxation, 2 runs (13 atoms): 10 s (108 k-points, 5 steps) and 14 s (256 k-points, 4 steps) on 16 vCPUs (AMD EPYC).", "r²SCAN single point with band energies (13 atoms, 196 k-points, bands at 80 k-points): 10 s on 16 vCPUs (AMD EPYC).", "Together these used 25 vCPU-minutes."]}}